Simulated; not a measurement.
{"formula": "CaCuSn2", "space_group": "P2_1/m", "property": "optical response and colour of a metal", "method": {"name": "r²SCAN", "program": "dft", "known_error": "In our tests on 21 metals, its reflectance near 633 nm missed the measured one by 4 percentage points in the median, but by 19 to 28 in copper, TiN and AuAl₂, and in an earlier test by 38 in VN."}, "notes": ["The spectrum is that of independent particles, without local fields or spin–orbit coupling. The free electrons' damping isn't calculated, but taken as 0.1 eV. The transitions between bands are smeared by 0.1 eV, and their lifetimes, which would smooth peaks and dips, are left out.", "A reflectance is a flat surface's at normal incidence, and the colour is that of its mirror reflection in daylight. They and ε are means over polarisations. The film is free-standing and has that mean ε, and the sunlight is AM1.5G. The sphere is far smaller than the wavelength, and a value for a range is a mean over photon energy. The dip is the lowest clear local minimum from 390 to 750 nm, and its place is only rough.", "r²SCAN puts the filled d bands of Cu too high, so any transitions from them begin too low, in a true metal by some tenths of an eV.", "The lowest plasmon is taken as the first energy at which ε₁ rises through zero with an ε₂ under 2, or under 5 if that zero is sharp. The strongest peak of energy loss can lie far higher. Over 8 eV ε₁ often grazes zero, so the plasmon can be many eV wide, and another zero could have counted. Its energy hasn't been tested against measurement."], "structure": {"cell": {"a": 4.434, "b": 4.451, "c": 9.931, "beta": 102.56}, "sites": [["Ca", "2e", 0.1138, 0.25, 0.2156], ["Cu", "2e", 0.3277, 0.25, 0.6541], ["Sn", "2e", 0.4436, 0.25, 0.9133], ["Sn", "2e", 0.7503, 0.25, 0.4977]], "relaxed_in": "r²SCAN", "starting_structure": "a calculated one from the Alexandria database"}, "values": {"unscreened_plasma_energy_of_free_electrons_eV": 4.91, "least_unscreened_plasma_energy_over_polarisations_eV": 2.46, "polarisation_of_plasmon_and_onset": "in the direction in which the crystal conducts best", "lowest_plasmon_eV": 12.58, "interband_onset_eV": null, "reflectance_percent": {"450 nm": 50, "550 nm": 52, "633 nm": 52, "650 nm": 52}, "permittivity_at_633_nm": {"ε1": 2.6, "ε2": 18}, "dip_in_reflectance": {"wavelength_nm": 470, "reflectance_percent": 49}, "interband_ε2": {"0.5 eV": 25, "0.75 eV": 17, "1 eV": 13, "1.25 eV": 20, "1.5 eV": 20, "2 eV": 18, "3 eV": 17, "5 eV": 6.2}, "colour_CIELAB": {"L*": 77, "a*": 1, "b*": 2, "C*": 2}, "sunlight_absorbed_by_an_opaque_piece_percent": 44, "daylight_through_a_10_nm_film_percent": 25, "width_of_hyperbolic_range_eV": 0.0, "absorption_of_a_small_sphere_in_water_um2_per_um3": {"400 to 700 nm": 15, "700 to 1350 nm": 6.4}, "mean_interband_ε2_from_800_to_2500_nm": 18}, "ground_state": {"method": "r²SCAN", "program": "dft", "energy_above_hull_meV_per_atom": 20, "magnetic_order": "none"}, "notes_on_the_results": {"notes": ["The free electrons' plasma energy is 4.91 eV (5.8 along a, 5.7 along b and 2.5 perpendicular to the ab plane). The plasmon is given for light polarised in the direction in which the crystal conducts best. That polarisation's ε₁ first rises through zero at 1.32 eV, but with an ε₂ of 15 that is too damped to count as a plasmon. The lowest zero that is sharp, or has little loss, is the plasmon at 12.58 eV.", "Up to 8 eV, the mean ε₂ of the transitions between bands has a local peak of 20 at 1.4 eV. For light polarised in the direction in which the crystal conducts best, the ε₂ of the transitions between bands is already over 1 at 0.3 eV, the lowest energy that is looked at, so no onset is given. A clear window, in which it stays under 1 just above the plasmon, is looked for only where the plasmon lies under 5 eV.", "At 633 nm, by axis, ε is −3.1 + 14i along a, 0.88 + 20i along b and 9.9 + 22i perpendicular to the ab plane. Depending on the polarisation, the reflectance runs from 50 to 53%, a contrast of 2 points by the unrounded values.", "The absorption of a small sphere of it in water has no strong, clear peak between 0.5 and 5 eV, but rises to 85 μm² per μm³ by 5 eV. The sphere's plasmon needs ε₁ near −3.5 and a small ε₂.", "From 0.32 eV to 2.63 eV, ε₁ is negative for one polarisation and positive for another, and that is the widest of several such stretches. But to count as hyperbolic it has to be larger in size than ε₂ in both, and no such range is 0.05 eV wide. Within that stretch it comes nearest at 1.09 eV, where ε is −9.8 + 10i along a and 14 + 16i perpendicular to the ab plane."]}, "run_times": {"this_property": ["r²SCAN single point with independent-particle optics (8 atoms, 320 k-points, 160-point k-mesh for the optics, 122 bands, k·p interpolation between the k-points): 2.1 min on 4 vCPUs (Intel Xeon)."]}}